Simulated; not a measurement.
{"formula": "YbCu3Fe4O12", "space_group": "Im-3", "property": "a calculation that gave no result", "of": {"calculation": "a Mössbauer calculation", "settings": {"element": "Fe"}}, "method": {"name": "a Mössbauer calculation, for the crystal as relaxed in r²SCAN+U (U = 3 eV on Cu and 2.5 eV on Fe)", "program": "dft"}, "notes": ["The remaining notes are on the crystal's structure and ground state.", "The measured crystal that matches it was made under high pressure, and may be only metastable at normal pressure.", "r²SCAN binds trivalent Yb too weakly, by about 0.6 eV for each Yb atom beyond its usual error, and divalent YbCl₂ by 0.4, in our tests against measurement. It also puts Yb's filled 4f levels too high, which narrows the gap of a compound of divalent Yb or closes it.", "r²SCAN+U can choose the wrong magnetic order, or give one to a crystal that really has none."], "caution": "The crystal's structure or ground state is in some doubt; see the notes after the results.", "structure": {"cell": {"a": 7.359}, "sites": [["Yb", "2a", 0, 0, 0], ["Cu", "6b", 0, 0.5, 0.5], ["Fe", "8c", 0.25, 0.25, 0.25], ["O", "24g", 0, 0.1652, 0.3075]], "relaxed_in": "r²SCAN+U (U = 3 eV on Cu and 2.5 eV on Fe)", "starting_structure": "a measured one from the Crystallography Open Database"}, "ground_state": {"method": "r²SCAN+U", "program": "dft", "energy_above_hull_meV_per_atom": 59, "magnetic_order": "ferrimagnetic", "kind_of_order_is_decided_in_this_method": false}, "notes_on_the_results": {"notes": ["It was stopped before it finished.", "The remaining notes are on the crystal's structure and ground state.", "The magnetic order is undecided, since the runs disagree on how the lowest states rank.", "In its magnetic order, a distortion shifts atoms by up to 0.01 Å, which is averaged out in the structure that is given.", "The electrons with a U may settle in several states, and the search for others didn't end, so a lower one may have been missed.", "The ground state's Fermi level lies about 0.1 eV below a gap of about 0.8 eV, with 2 holes between them for every 40 atoms.", "The crystal comes out as a metal with its U, which suits insulators: a U favours moments, and an order of charges or orbitals that would open a gap can be missed.", "A further run with spin–orbit coupling ended with markedly other moments than the ground state's, which may or may not be the coupling's doing."]}, "run_times": {"this_calculation": ["r²SCAN single point (40 atoms, 3×3×3 k-mesh, spin-polarised): 29 min on 16 vCPUs (AMD EPYC).", "r²SCAN single point, with its SCF unconverged, 2 runs (40 atoms, 250 k-points, spin-polarised): 94 min to 2.8 h each on 16 vCPUs (AMD EPYC).", "r²SCAN single point, out of memory (40 atoms, 250 k-points, spin-polarised): 3 s on 16 vCPUs (AMD EPYC).", "Together these used 78 vCPU-hours."]}}